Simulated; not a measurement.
{"formula": "SrLaGa4", "space_group": "Immm", "property": "orbital make-up of the electronic states", "method": {"name": "r²SCAN, with Löwdin's projections of the states", "program": "our DFT code", "known_error": "In our tests on 61 crystals, our DFT code and VASP agreed within 0.05 eV on a centre and 1 point on a share nine times in ten, but another choice of orbitals often changes a share by 10 to 60% of itself, and typically moves a centre by 0.1 eV, or by 0.3 for an early metal's d and 0.7 for a metal's p."}, "notes": ["Our DFT code projects the states on free atoms' orbitals, made orthogonal by Löwdin's method, and our own script averages over energy, so counts and shares are approximate.", "A shell's centre is the mean energy of the middle 80% of its filled states, over all its element's atoms, and its marks are the means around their 10% and 90% points. Its count includes its share of the bonds, so a formally empty shell has one too.", "Energies are from the Fermi level, and states are counted down to −12 eV, or −17 for La 5d, Ga 4s and Ga 4p. A shell may have gaps between its marks, so its centre is a mean and needn't be a level. Weight in a distant band can pull a mark far out, and the centre too.", "Densities of states are of both spins, and are converged to about 5%, except beside narrow peaks and in dips. Those at the Fermi level are averaged over about 0.1 eV, so beside a steep edge they take in its tail.", "The rest of the states lies in shells that aren't named, such as most elements' outer s, or in no orbital, as between the atoms. Most metals' empty p shells aren't projected on, so their neighbours' counts and shares take in part of that weight.", "The empty d shell of Sr is projected on for the shares, and not for the counts.", "The d shells of Sr and La are wide enough to take in part of the neighbours' states, so their weight in the filled states and at the Fermi level can be too high.", "The f shell of La is empty in the free atom, so its count is mixed in from other states, and its weight in the filled states and at the Fermi level depends much on the projection."], "values": {"filled_shells": {"La 5d": {"electrons_per_atom": 1.9, "centre_eV": -1.86, "lower_mark_eV": -6.6, "upper_mark_eV": -0.3}, "La 4f": {"electrons_per_atom": 0.1, "centre_eV": -1.34, "lower_mark_eV": -4.5, "upper_mark_eV": -0.2}, "Ga 4s": {"electrons_per_atom": 1.0, "centre_eV": -6.58, "lower_mark_eV": -8.6, "upper_mark_eV": -3.1}, "Ga 4p": {"electrons_per_atom": 2.4, "centre_eV": -2.18, "lower_mark_eV": -6.5, "upper_mark_eV": -0.5}}, "states_at_the_fermi_level_per_eV_per_atom": 0.4, "mean_states_per_eV_per_atom_in_ranges_from_the_fermi_level": {"−1.5 to 0 eV": 0.66, "−0.3 to 0 eV": 0.41, "0 to 0.3 eV": 0.35, "0 to 1.5 eV": 0.36}, "shares_at_the_fermi_level_percent": {"Ga 4p": 47, "La 5d": 27, "Sr 4d": 19, "La 4f": 3, "Ga 4s": 2, "the rest": 2}, "states_at_the_fermi_level_per_eV_per_atom_of_its_element": {"Sr 4d": 0.46, "La 5d": 0.65, "La 4f": 0.06, "Ga 4s": 0.01, "Ga 4p": 0.28}}, "structure": {"cell": {"a": 4.302, "b": 7.451, "c": 9.238}, "sites": [["Sr", "2a", 0, 0, 0], ["La", "2c", 0.5, 0.5, 0], ["Ga", "8l", 0, 0.3322, 0.2406]], "relaxed_in": "r²SCAN", "starting_structure": "a calculated one from the Alexandria database"}, "ground_state": {"method": "r²SCAN", "program": "our DFT code", "energy_above_hull_meV_per_atom": 13, "magnetic_order": "none"}, "notes_on_the_results": {"notes": ["Within 1.5 eV of the Fermi level the density of states, per eV and atom and averaged over about 0.1 eV, is highest (0.97) at −0.65 eV. It stays above half of that from −1.58 to −0.28 eV, which reaches beyond those 1.5 eV. Within 1.5 eV of the Fermi level it is lowest (0.30) at +1.30 eV."]}, "run_times": {"this_property": ["Our DFT code, r²SCAN single point with density of states, 2 runs (6 atoms, 10×10×10 k-mesh, 18×18×18 k-mesh for the density of states): 36 to 41 s each on 16 vCPUs (AMD EPYC).", "Of these, the runs added for the analysis of the shells (methods run: r²SCAN) used 9.6 vCPU-minutes.", "Of these, the runs added for the analysis of the Fermi level (methods run: r²SCAN) used 11 vCPU-minutes.", "A calculation may also rest on runs that weren't added for it."]}}